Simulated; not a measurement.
{"formula": "PbFe2I8", "space_group": "C2/m", "property": "Bader charges", "method": {"name": "r²SCAN+U+rVV10 (U = 2.5 eV on Fe), with Bader's analysis of the density", "program": "our DFT code", "known_error": "In our tests on over 100 crystals, our DFT code's and VASP's mean charges of an element differed by 0.01 e in the median, and by about 0.3 e at most, in perchlorates, where our DFT code's match a calculation with all the electrons."}, "notes": ["A Bader charge is not an oxidation state: in a salt it's usually smaller, and in an alloy it also counts how the atoms share the space.", "Our own script averages the atoms' charges, and gives any maximum of the density on a bond between two like atoms of a non-metal or metalloid to those atoms.", "The values leave out spin–orbit coupling.", "The remaining notes are on the crystal's structure and ground state.", "In our tests on five chlorides and bromides, the gap in r²SCAN with a U was up to 1.5 eV too narrow.", "With spin–orbit coupling a gap in r²SCAN+U+rVV10 is usually too narrow, so it needn't be nearer the real one than the gap without.", "r²SCAN+U+rVV10 can choose the wrong magnetic order, or give one to a crystal that really has none."], "caution": "The crystal's structure or ground state is in some doubt; see the notes after the results.", "structure": {"cell": {"a": 15.198, "b": 8.535, "c": 7.092, "beta": 94.62}, "sites": [["Pb", "2a", 0, 0, 0], ["Fe", "4i", 0.1778, 0, 0.6277], ["I", "4i", 0.1817, 0, 0.2658], ["I", "4i", 0.3356, 0, 0.7635], ["I", "8j", 0.0925, 0.2435, 0.7341]], "relaxed_in": "r²SCAN+U+rVV10 (U = 2.5 eV on Fe)", "starting_structure": "a calculated one from the Alexandria database"}, "values": {"mean_charges_e": {"Pb": 1.01, "Fe": 1.14, "I": -0.41}, "mean_basin_volumes_Å3": {"Pb": 26.8, "Fe": 14.1, "I": 49.9}}, "ground_state": {"method": "r²SCAN+U+rVV10", "program": "our DFT code", "energy_above_hull_meV_per_atom": 80, "magnetic_order": "antiferromagnetic"}, "notes_on_the_results": {"notes": ["The remaining notes are on the crystal's structure and ground state.", "The crystal's relaxation moved far from the starting structure.", "The ground state's band edges weren't searched for again with spin–orbit coupling, so its gap with that may be too wide."]}, "run_times": {"this_property": ["Our DFT code, r²SCAN+U+rVV10 single point with Bader charges (22 atoms, 48 k-points, spin-polarised): 1.7 min on 16 vCPUs (AMD EPYC)."]}}